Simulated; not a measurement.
{"formula": "KCdB3O6", "space_group": "C2/c", "property": "refractive index and optical absorption", "method": {"name": "r²SCAN by independent particles, moved to HSE06's gap, without excitons, local fields, phonons or spin–orbit coupling", "program": "dft", "known_error": "In our tests on 54 crystals with direct gaps over 1.2 eV, it missed the refractive index measured below the gap by 3% on average, while Abbe numbers were about a quarter too high, and absorption near the edge was often only half the measured."}, "notes": ["The remaining notes are on the crystal's structure and ground state.", "The gap in r²SCAN is typically 20 to 30% too narrow, by our tests."], "structure": {"cell": {"a": 7.203, "b": 13.276, "c": 12.466, "beta": 106.78}, "sites": [["K", "8f", 0.0767, 0.2427, 0.1314], ["Cd", "8f", 0.0523, 0.426, 0.6226], ["B", "8f", 0.1233, 0.1928, 0.6262], ["B", "8f", 0.1562, 0.0789, 0.9118], ["B", "8f", 0.1717, 0.0113, 0.6561], ["O", "8f", 0.0294, 0.0018, 0.3799], ["O", "8f", 0.0774, 0.1752, 0.9119], ["O", "8f", 0.1521, 0.4333, 0.0615], ["O", "8f", 0.1999, 0.2833, 0.6277], ["O", "8f", 0.2105, 0.432, 0.8166], ["O", "8f", 0.2431, 0.1094, 0.6631]], "relaxed_in": "r²SCAN", "starting_structure": "a measured one from the Crystallography Open Database"}, "values": {"refractive_index_at_long_wavelengths": 1.59, "electronic_permittivity": 2.53, "refractive_index_at_589_nm": 1.6, "refractive_index_at_589_nm_by_polarisation": {"at 6° from c": 1.54, "along b": 1.63, "nearly perpendicular to the bc plane": 1.64}, "birefringence_at_long_wavelengths": 0.09, "birefringence_at_589_nm": 0.093, "abbe_number": 62, "onset_of_direct_absorption_at_1_per_μm_eV": 6.09, "onset_above_band_gap_eV": 0.52, "onset_of_direct_absorption_at_10_per_μm_eV": 6.9, "direct_absorption_at_589_nm_per_μm": 0, "efficiency_of_an_ideal_solar_cell_0.5_μm_thick_by_direct_absorption_percent": 0.0}, "ground_state": {"method": "r²SCAN", "program": "dft", "energy_above_hull_meV_per_atom": 15, "magnetic_order": "none"}, "notes_on_the_results": {"notes": ["Every transition is moved up by 1.19 eV, which makes the least direct gap 5.63 eV, as in HSE06. The band gap in HSE06 is 5.57 eV, and without phonons nothing is absorbed between the two.", "The transition across r²SCAN's least direct gap, at Γ, is forbidden or nearly so: its Kane energy 2|p|²/m is under 0.01 eV. The first transition at that point whose mean Kane energy is 1 eV or more lies 2.14 eV higher.", "Direct absorption that is under 1 per μm, but can still matter in a thick piece, begins at the least direct gap of 5.63 eV.", "Some polarisation reaches 1 per μm at 6.05 eV, and at 6.19 eV all of them do, a spread of 0.14 eV. The first polarisation lies at 25° from c and the last at 52° from c, 77° apart.", "Up to 13 eV, the mean ε₂, smoothed by 0.1 eV, has a peak of 3.2 at 9.5 eV.", "The onsets share the error of HSE06's gap. In our tests on crystals other than halides to which it gave 4 to 6 eV, HSE06 missed 14 measured band gaps by 0.4 eV on average, nearly always too narrow, and 28 edges of absorption by as much, either way."]}, "run_times": {"this_property": ["HSE06 single point with band energies (44 atoms, 12 k-points, bands at 4 k-points): 30 s on 16 vCPUs (AMD EPYC).", "r²SCAN single point with independent-particle optics (44 atoms, 40 k-points, 20-point k-mesh for the optics, 273 bands, k·p interpolation between the k-points): 51 s on 16 vCPUs (AMD EPYC).", "r²SCAN single point with independent-particle optics (44 atoms, 40 k-points, 1 k-point for the optics, 73 empty bands): 25 s on 16 vCPUs (AMD EPYC).", "Together these used 28 vCPU-minutes."]}}